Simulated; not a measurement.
{"formula": "Sr2Au3GaSn4", "space_group": "P-4m2", "property": "plasma frequency and Fermi velocity", "method": {"name": "r²SCAN", "program": "The DFT code and BoltzTraP2 26.3.1", "known_error": "In our tests on 28 metals, its plasma frequencies missed the measured ones by 13% in the median and were mostly too high, most of all in the magnets Fe and FeSn, at 1.7 and 2.6 times the measured."}, "notes": ["BoltzTraP2 interpolated the bands from 544 irreducible k-points. The sums over the Fermi surface are at 300 K, without spin–orbit coupling. The plasma frequency is Drude's, unscreened. All electrons are taken to have one mean free path λ, which isn't calculated. Correlations that make electrons heavier are left out.", "The remaining notes are on the crystal's structure and ground state.", "r²SCAN puts grey tin, the reference for Sn, about 0.1 eV per atom too far below white tin, the metal (against the real difference in Mehl et al., arXiv:2010.07168). So a metal's formation energy can be about 0.1 eV too high for each Sn atom, as our fit to measured intermetallics also finds, with a wide scatter. That changes its energy above the hull only where elemental Sn is a competing phase."], "structure": {"cell": {"a": 4.64, "c": 11.667}, "sites": [["Sr", "2g", 0, 0.5, 0.2453], ["Au", "1a", 0, 0, 0], ["Au", "2g", 0, 0.5, 0.6392], ["Ga", "1b", 0.5, 0.5, 0], ["Sn", "1c", 0.5, 0.5, 0.5], ["Sn", "1d", 0, 0, 0.5], ["Sn", "2g", 0, 0.5, 0.8684]], "relaxed_in": "r²SCAN", "starting_structure": "a calculated one from the Alexandria database"}, "values": {"plasma_frequency_eV": 4.34, "rms_fermi_velocity_1e5_m_per_s": 7.06, "resistivity_times_mean_free_path_1e-16_ohm_m2": 20.0, "lowest_plasma_frequency_eV": 2.88, "highest_plasma_frequency_eV": 4.91, "resistivity_times_mean_free_path_along_best_axis_1e-16_ohm_m2": 16.2, "resistivity_times_mean_free_path_along_worst_axis_1e-16_ohm_m2": 37.8}, "ground_state": {"method": "r²SCAN", "program": "dft", "energy_above_hull_meV_per_atom": 7, "magnetic_order": "none"}, "notes_on_the_results": {"notes": ["The plasma frequency is 4.91 eV in the ab plane and 2.88 along c, with a root mean square of 4.34. On their own k-mesh, these sums have 0.36 states per eV and atom at the Fermi level.", "The resistivity times λ is 16.2 × 10⁻¹⁶ Ω m² in the ab plane and 37.8 along c, with a harmonic mean of 20.0."]}, "run_times": {"this_property": ["r²SCAN single point with band energies (10 atoms, 196 k-points, bands at 40 k-points): 37 s on 4 vCPUs (AMD EPYC).", "r²SCAN single point with band energies, 6 runs (10 atoms, 196 k-points): from 17 s (bands at 92 k-points) to 55 s (bands at 320 k-points) on 16 vCPUs (AMD EPYC), summing to 3.5 min.", "BoltzTraP2, band interpolation and Boltzmann transport, 4 runs (10 atoms, 6 bands): from 5 s (40 irreducible k-points) to 8 s (544 irreducible k-points) on 4 vCPUs (Intel Xeon), summing to 28 s.", "Together these used 60 vCPU-minutes."]}}